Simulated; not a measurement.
{"formula": "SrAl2Sb2", "space_group": "R-3m", "property": "Mössbauer parameters", "of": {"nucleus": "121Sb"}, "method": {"name": "r²SCAN+rVV10", "program": "dft", "known_error": "In our tests its isomer shifts missed 16 measured ones by 0.5 mm/s on average, and its quadrupole couplings missed 83 measured ones of various elements, three of them Sb's, by 10% in the median."}, "notes": ["The parameters are for atoms at rest. Velocities are for the γ ray of 37.13 keV. The coupling is eQVzz, for the ground level's tabulated quadrupole moment Q of −543 mb (Stone, IAEA, INDC(NDS)-0833, 2021).", "The isomer shift is against InSb, from the density at the nucleus by a straight line that is fitted to the measured shifts of 16 sites. In our tests that line put InSb itself at +0.47 mm/s, and not at zero. How well it ranks similar crystals hasn't been tested.", "Spin–orbit coupling is left out, which can move the gradients at and beside Sb. In our tests it moved some heavy elements' by next to nothing, and Bi's in Bi₂Se₃ by over half."], "caution": "The crystal's structure or ground state is in some doubt; see the notes after the results.", "values": {"sites": {"Sb": {"isomer_shift_mm_per_s": 1.42, "quadrupole_coupling_mm_per_s": 4.41, "Vzz_1e21_V_per_m2": -10.1, "asymmetry": 0, "Vzz_axis": "along c"}}}, "structure": {"cell": {"a": 4.362, "c": 27.109}, "sites": [["Sr", "3a", 0, 0, 0], ["Al", "6c", 0, 0, 0.4531], ["Sb", "6c", 0, 0, 0.2523]], "relaxed_in": "r²SCAN+rVV10", "starting_structure": "a calculated one from the Alexandria database"}, "ground_state": {"method": "r²SCAN+rVV10", "program": "dft", "energy_above_hull_meV_per_atom": 36, "magnetic_order": "none"}, "notes_on_the_results": {"notes": ["By Löwdin's projections, Sb's valence shell holds 1.42 s and 3.78 p electrons, of which the p orbital along the axis of Vzz holds 1.37 electrons, and the two across it 1.21 each on average. These counts move charge from anions to cations, so they compare only between sites with like neighbours, and to about 0.03 electron. In our tests an imbalance of under 0.2 electron followed the gradient poorly. In a few test crystals an s electron was worth about −19 mm/s of shift, and a p electron +1.", "The remaining notes are on the crystal's structure and ground state.", "In r²SCAN+rVV10, a gap as narrow as this crystal's is often half the real one, or less."]}, "run_times": {"this_property": ["r²SCAN+rVV10 single point with electric field gradients (5 atoms, 338 k-points): 8 s on 4 vCPUs (AMD EPYC).", "r²SCAN+rVV10 single point (5 atoms, 338 k-points): 10 s on 4 vCPUs (AMD EPYC).", "Together these used 72 vCPU-seconds."]}}